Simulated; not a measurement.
{"formula": "YNi5Ge2", "space_group": "Immm", "property": "optical response and colour of a metal", "method": {"name": "r²SCAN", "program": "dft", "known_error": "In our tests on 21 metals, its reflectance near 633 nm missed the measured one by 4 percentage points in the median, but by 19 to 28 in copper, TiN and AuAl₂, and in an earlier test by 38 in VN."}, "notes": ["The spectrum is that of independent particles, without local fields or spin–orbit coupling. The free electrons' damping isn't calculated, but taken as 0.1 eV. The transitions between bands are smeared by 0.1 eV, and their lifetimes, which would smooth peaks and dips, are left out.", "A reflectance is a flat surface's at normal incidence, and the colour is that of its mirror reflection in daylight. They and ε are means over polarisations. The film is free-standing and has that mean ε, and the sunlight is AM1.5G. The sphere is far smaller than the wavelength, and a value for a range is a mean over photon energy.", "The lowest plasmon is taken as the first energy at which ε₁ rises through zero with an ε₂ under 2, or under 5 if that zero is sharp. The strongest peak of energy loss can lie far higher. Over 8 eV ε₁ often grazes zero, so the plasmon can be many eV wide, and another zero could have counted. Its energy hasn't been tested against measurement."], "structure": {"cell": {"a": 3.634, "b": 6.614, "c": 9.175}, "sites": [["Y", "2a", 0, 0, 0], ["Ni", "2d", 0.5, 0, 0.5], ["Ni", "8l", 0, 0.1861, 0.3592], ["Ge", "4j", 0.5, 0, 0.2509]], "relaxed_in": "r²SCAN", "starting_structure": "a calculated one from the Alexandria database"}, "values": {"unscreened_plasma_energy_of_free_electrons_eV": 3.16, "least_unscreened_plasma_energy_over_polarisations_eV": 2.81, "polarisation_of_plasmon_and_onset": "along b", "lowest_plasmon_eV": 16.85, "interband_onset_eV": null, "reflectance_percent": {"450 nm": 51, "550 nm": 56, "633 nm": 61, "650 nm": 63}, "permittivity_at_633_nm": {"ε1": -7.4, "ε2": 16}, "interband_ε2": {"0.5 eV": 80, "0.75 eV": 57, "1 eV": 46, "1.25 eV": 38, "1.5 eV": 30, "2 eV": 15, "3 eV": 8.8, "5 eV": 6.8}, "plasmonic_quality_−ε1/ε2_at_633_nm": 0.48, "colour_CIELAB": {"L*": 80, "a*": 1, "b*": 5, "C*": 5}, "sunlight_absorbed_by_an_opaque_piece_percent": 38, "daylight_through_a_10_nm_film_percent": 29, "width_of_hyperbolic_range_eV": 0.0, "absorption_of_a_small_sphere_in_water_um2_per_um3": {"400 to 700 nm": 22, "700 to 1350 nm": 4.3}, "mean_interband_ε2_from_800_to_2500_nm": 48}, "ground_state": {"method": "r²SCAN", "program": "dft", "energy_above_hull_meV_per_atom": 54, "magnetic_order": "none"}, "notes_on_the_results": {"notes": ["The free electrons' plasma energy is 3.16 eV (3.2 along a, 3.4 along b and 2.8 along c). The plasmon is given for light polarised along b, where the crystal conducts best. That polarisation's ε₁ first rises through zero at 3.55 eV, but with an ε₂ of 7.1 that is too damped to count as a plasmon. The lowest zero that is sharp, or has little loss, is the plasmon at 16.85 eV.", "For light polarised along b, the ε₂ of the transitions between bands is already over 1 at 0.3 eV, the lowest energy that is looked at, so no onset is given. A clear window, in which it stays under 1 just above the plasmon, is looked for only where the plasmon lies under 5 eV.", "At 633 nm, depending on the polarisation, it reflects 59% along a, 63% along b and 61% along c, a contrast of 4 points.", "The absorption of a small sphere of it in water has no strong, clear peak between 0.5 and 5 eV, but rises to 59 μm² per μm³ by 5 eV. The sphere's plasmon needs ε₁ near −3.5 and a small ε₂.", "From 4.14 eV to 4.77 eV, ε₁ is negative for one polarisation and positive for another, and that is the widest of several such stretches. But to count as hyperbolic it has to be larger in size than ε₂ in both, and no such range is 0.05 eV wide. Within that stretch it comes nearest at 4.36 eV, where ε is −0.98 + 8.1i along a, 0.95 + 6.7i along b and 1.3 + 8.1i along c."]}, "run_times": {"this_property": ["r²SCAN single point with independent-particle optics (8 atoms, 540 k-points, 270-point k-mesh for the optics, 131 bands, k·p interpolation between the k-points): 1.9 min on 4 vCPUs (Intel Xeon)."]}}